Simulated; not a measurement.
{"formula": "WAl6", "space_group": "Cmcm", "property": "optical response and colour of a metal", "method": {"name": "r²SCAN", "program": "dft", "known_error": "In our tests on 21 metals, its reflectance near 633 nm missed the measured one by 4 percentage points in the median, but by 19 to 28 in copper, TiN and AuAl₂, and in an earlier test by 38 in VN."}, "notes": ["The spectrum is that of independent particles, without local fields or spin–orbit coupling. The free electrons' damping isn't calculated, but taken as 0.1 eV. The transitions between bands are smeared by 0.1 eV, and their lifetimes, which would smooth peaks and dips, are left out.", "A reflectance is a flat surface's at normal incidence, and the colour is that of its mirror reflection in daylight. They and ε are means over polarisations. The film is free-standing and has that mean ε, and the sunlight is AM1.5G. The sphere is far smaller than the wavelength, and a value for a range is a mean over photon energy.", "The lowest plasmon is taken as the first energy at which ε₁ rises through zero with an ε₂ under 2, or under 5 if that zero is sharp. The strongest peak of energy loss can lie far higher. Over 8 eV ε₁ often grazes zero, so the plasmon can be many eV wide, and another zero could have counted. Its energy hasn't been tested against measurement."], "structure": {"cell": {"a": 7.669, "b": 6.763, "c": 9.029}, "sites": [["W", "4c", 0, 0.0484, 0.25], ["Al", "8e", 0.1735, 0, 0], ["Al", "8f", 0, 0.3763, 0.1044], ["Al", "8g", 0.18, 0.7131, 0.25]], "relaxed_in": "r²SCAN", "starting_structure": "a calculated one from the Alexandria database"}, "values": {"unscreened_plasma_energy_of_free_electrons_eV": 3.29, "least_unscreened_plasma_energy_over_polarisations_eV": 3.1, "polarisation_of_plasmon_and_onset": "along c", "lowest_plasmon_eV": 17.63, "interband_onset_eV": null, "reflectance_percent": {"450 nm": 56, "550 nm": 54, "633 nm": 54, "650 nm": 54}, "permittivity_at_633_nm": {"ε1": 16, "ε2": 27}, "interband_ε2": {"0.5 eV": 33, "0.75 eV": 31, "1 eV": 29, "1.25 eV": 20, "1.5 eV": 19, "2 eV": 27, "3 eV": 30, "5 eV": 11}, "colour_CIELAB": {"L*": 79, "a*": 1, "b*": -2, "C*": 2}, "sunlight_absorbed_by_an_opaque_piece_percent": 46, "daylight_through_a_10_nm_film_percent": 15, "width_of_hyperbolic_range_eV": 0.0, "absorption_of_a_small_sphere_in_water_um2_per_um3": {"400 to 700 nm": 7.1, "700 to 1350 nm": 3.7}, "mean_interband_ε2_from_800_to_2500_nm": 26}, "ground_state": {"method": "r²SCAN", "program": "dft", "energy_above_hull_meV_per_atom": 125, "magnetic_order": "none"}, "notes_on_the_results": {"notes": ["The free electrons' plasma energy is 3.29 eV (3.1 along a, 3.1 along b and 3.6 along c). The plasmon is given for light polarised along c, where the crystal conducts best. That polarisation's ε₁ first rises through zero at 0.87 eV, but with an ε₂ of 36 that is too damped to count as a plasmon. The lowest zero that is sharp, or has little loss, is the plasmon at 17.63 eV.", "Up to 8 eV, the mean ε₂ of the transitions between bands has a local peak of 34 at 3.2 eV. For light polarised along c, the ε₂ of the transitions between bands is already over 1 at 0.3 eV, the lowest energy that is looked at, so no onset is given. A clear window, in which it stays under 1 just above the plasmon, is looked for only where the plasmon lies under 5 eV.", "At 633 nm, depending on the polarisation, it reflects 54% along a, 50% along b and 59% along c, a contrast of 9 points.", "Between 0.5 and 5 eV, a small sphere of it in water absorbs with its most prominent peak at 1.24 eV, where its cross-section for each volume is 4.2 μm² per μm³ and ε is 8.9 + 19i for the polarisation that absorbs most. By 5 eV that cross-section has risen further, to 39. The sphere's plasmon needs ε₁ near −3.5 and a small ε₂.", "From 3.19 eV to 3.70 eV, ε₁ is negative for one polarisation and positive for another, and that is the widest of several such stretches. But to count as hyperbolic it has to be larger in size than ε₂ in both, and no such range is 0.05 eV wide. Within that stretch it comes nearest at 3.27 eV, where ε is −5.5 + 37i along a, 5.0 + 30i along b and −5.8 + 31i along c."]}, "run_times": {"this_property": ["r²SCAN single point with independent-particle optics (14 atoms, 288 k-points, 144-point k-mesh for the optics, 114 bands, k·p interpolation between the k-points): 98 s on 4 vCPUs (AMD EPYC)."]}}